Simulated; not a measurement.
{"formula": "GaAl2SnSe6", "space_group": "C2/c", "property": "relaxed structure and formation energy", "method": {"name": "r²SCAN+rVV10", "program": "dft", "known_error": "On layered crystals in our tests, it missed measured formation enthalpies by 0.08 eV per atom and volumes by 1.9% on average. Its competing phases and elements may have used any of our builds. Put on one zero, their energies agreed within 0.13 meV per atom in nine of ten, but about one magnetic run in fifty ended in another state."}, "notes": ["A learned potential took the relaxation's first steps, and DFT finished it. No distortion of lower symmetry was looked for, except any that an order of spins or orbitals brings, so the crystal may be unstable against one.", "The values with spin–orbit coupling rest on a further run, with no atom moved and the spins started along c. All the others leave it out.", "The hull is built from a list of measured and predicted phases of these elements, in the same method. Most of those were relaxed by a learned potential and then loosely by DFT, which in a few left the potential's cell as it was.", "A label such as Se1 counts that element's sites, in the structure's order.", "Our list of phases has no other structure of this formula, so none was compared.", "Its gap is called direct or indirect in the zone of the magnetic cell, which is twice as large as the crystal's primitive cell and folds its bands.", "r²SCAN+rVV10 can choose the wrong magnetic order, or give one to a crystal that really has none."], "caution": "Some of these results are doubtful; see the notes after them.", "values": {"formation_energy_eV_per_atom": -0.685, "energy_above_hull_meV_per_atom": 105, "cohesive_energy_eV_per_atom": 3.7, "band_gap_eV": 0.15, "gap_is_direct": false, "least_direct_gap_eV": 0.31, "density_g_per_cm3": 4.36, "volume_Å3_per_atom": 27.26, "magnetic_order": "antiferromagnetic", "kind_of_order_is_decided_in_this_method": true, "net_moment_μB_per_formula_unit": 0.0, "formation_energy_with_spin_orbit_eV_per_atom": -0.682, "band_gap_with_spin_orbit_eV": 0.15, "dimensions_of_bonding": 2, "is_polar": false, "nearest_neighbours_Å": {"Al–Se": 2.32, "Ga–Se": 2.41, "Sn–Se": 2.77}, "neighbours": {"Ga": "4 Se (2 at 2.41 and 2 at 2.44 Å) [GaSe₄, with angles of 95, 108, 109 and 138°]", "Al": "4 Se (1 at 2.32, 1 at 2.42 and 2 at 2.45 Å) [AlSe₄ tetrahedron, angles 101 to 128°]", "Sn": "6 Se (2 at 2.77, 2 at 2.78 and 2 at 3.18 Å)", "Se1": "3 Al (1 at 2.42 and 2 at 2.45 Å)", "Se2": "1 Al at 2.32 Å, 1 Ga at 2.41 Å (Al–Se–Ga 108°) and 1 Sn at 3.18 Å", "Se3": "1 Ga at 2.44 Å and 2 Sn at 2.77 and 2.78 Å"}, "shortest_distances_of_other_pairs_Å": {"Al–Al": 3.04, "Ga–Sn": 3.41, "Ga–Al": 3.83}, "lowest_mixture_of_other_formulas": [{"formula": "Al4SnSe7", "space_group": "Pc", "share_of_atoms": 0.6, "formation_energy_eV_per_atom": -0.917, "structure_is_by_analogy": true}, {"formula": "Ga2Se3", "space_group": "Cc", "share_of_atoms": 0.25, "formation_energy_eV_per_atom": -0.694, "structure_is_from": "the Materials Project"}, {"formula": "SnSe2", "space_group": "P-3m1", "share_of_atoms": 0.15, "formation_energy_eV_per_atom": -0.443, "structure_is_from": "the Materials Project"}], "energy_above_that_mixture_meV_per_atom": 105}, "structure": {"cell": {"a": 13.366, "b": 12.889, "c": 6.815, "beta": 111.76}, "sites": [["Ga", "4e", 0, 0.179, 0.25], ["Al", "8f", 0.074, 0.4117, 0.6258], ["Sn", "4e", 0, 0.9144, 0.25], ["Se", "8f", 0.1231, 0.426, 1.0088], ["Se", "8f", 0.1282, 0.2459, 0.5767], ["Se", "8f", 0.1285, 0.0674, 0.1747]], "relaxed_in": "r²SCAN+rVV10", "before_relaxation": {"source": "a calculated one from the Alexandria database", "space_group": "C2/c", "cell": {"a": 14.276, "b": 13.151, "c": 6.922, "beta": 109.99}, "sites": [["Ga", "4e", 0, 0.1771, 0.25], ["Al", "8f", 0.0648, 0.4112, 0.6141], ["Sn", "4e", 0, 0.9165, 0.25], ["Se", "8f", 0.1174, 0.4312, 0.9932], ["Se", "8f", 0.1184, 0.2478, 0.5663], ["Se", "8f", 0.1208, 0.0667, 0.1699]]}}, "notes_on_the_results": {"notes": ["Through its 4 Se, Ga shares edges with 3 Sn, and corners with 2 Al. Through its 4 Se, Al shares edges with 2 Al, and corners with 1 Ga, 2 Al (Al–Se–Al 115°) and 1 Sn. Through its 6 Se, Sn shares edges with 3 Ga and 2 Sn, and corners with 2 Al.", "The strongest bonds, judged by their lengths, form layers, and the shortest contact between those is Se–Se at 3.70 Å.", "The formation energy is relative to α-Ga, fcc Al, grey Sn and trigonal Se.", "A non-collinear magnetic order, of which none was calculated, is likely to be lower.", "In its magnetic order, a distortion strains the crystal by up to 0.3% and shifts atoms by up to 0.02 Å, which is averaged out in the structure that is given.", "Spin–orbit coupling changes the gap by at most a third, and on average narrows the direct gaps by under a third of the least one, so the bands are taken not to be inverted by it. Its band edges weren't searched for again with spin–orbit coupling, so its gap with that may be too wide.", "In r²SCAN+rVV10, a gap as narrow as this crystal's is often half the real one, or less."]}, "run_times": {"relaxation_and_ground_state": ["The learned potential PET-MAD, first guess at the structure, which DFT may not use (20 atoms): 13 s on 4 vCPUs (Intel Xeon).", "r²SCAN+rVV10 single point, 22 runs: from 10 s (20 atoms, 75 k-points, light settings) to 2.6 min (40 atoms, 48 k-points, spin-polarised, light settings) on 16 vCPUs, summing to 18 min.", "r²SCAN+rVV10 relaxation, 4 runs (spin-polarised): from 95 s (20 atoms, 160 k-points, 2 steps) to 6.2 min (40 atoms, 80 k-points, 5 steps) on 16 vCPUs (Intel Xeon), summing to 14 min.", "r²SCAN+rVV10 single point with band energies, 4 runs (40 atoms, spin-polarised): from 93 s (12 k-points, bands at 15 k-points) to 4.6 min (80 k-points, bands at 107 k-points) on 16 vCPUs (Intel Xeon), summing to 14 min.", "r²SCAN+rVV10+SOC single point with band energies (40 atoms, 12 k-points, bands at 15 k-points): 2.4 min on 16 vCPUs (AMD EPYC).", "Together these used 13 vCPU-hours."]}}